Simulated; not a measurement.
{"material": "amorphous Si₉₀B₁₀ oxynitride with 68% N", "nominal_atomic_percent": {"B": 4.07, "N": 40.3, "O": 18.97, "Si": 36.66}, "how_its_cells_were_made": "The learned potential PET-MAD-S 1.6 cooled 6 melts of about 99 atoms (starting temperature 3700 to 4100 K) at 100 to 110 K/ps, with its pressure corrected to DFT's, to 45% of their starting temperature, and then to 300 K in a few ps. VASP, in r²SCAN+rVV10 without spin, then relaxed each glass's atoms and volume at 0 K. Springs kept the hot anions from pairing. So fast a quench leaves more disorder than a real glass has, and the composition may really crystallise or unmix.", "caution": "Some of these results are doubtful; see the notes after them.", "cells": 6, "density": {"method": "The volume that VASP's r²SCAN+rVV10 gave after the learned potential's quench.", "known_error": "It was 4% from the measured density (root mean square) in 45 oxide glasses and dense films.", "g_per_cm3": 2.85}, "thermal_conductivity": {"method": "Calculated by the harmonic theory of Allen and Feldman, in r²SCAN+rVV10 without spin, by our plane-wave PAW DFT code. That relaxed each cell's atoms again at its volume, to 0.003 eV/Å, and found its force constants by perturbation theory, at 500 eV and Γ. They were interpolated to 4×4×4 wavevectors, with the long-ranged forces of the Born charges. A mode's diffusivity sums its couplings to the others by the heat flux, and we gave that sum's delta function a Gaussian's standard deviation of 1.8 to 1.9 meV, which is four spacings of the lower half of the modes. The modes have Bose–Einstein statistics, and the structure is frozen at every temperature. Anharmonicity, the long free paths of sound waves, any electrons' heat and a film's interfaces are left out.", "known_error": "It usually reads low, and it failed its check on films. For about 55 bulk oxide glasses at room temperature, it gave a median 0.8 of the measured value, and 0.65 to 1.1 for eight in ten. About a quarter of those were measured as diffusivities, which we multiplied by our own heat capacities. For 19 oxide and nitride films the median was 0.8 too, but that range was 0.5 to 1.6, and it predicted the changes between one laboratory's films no better than assuming none. In–Zn and In–Ga–Zn oxides read 0.45 to 0.75, and no oxide of Hf or Zr could be checked. Other temperatures are nearly unchecked, and the cold values can be much lower still, as Si₃N₄'s was at 100 K.", "numerical_tests": "In tests on three to fourteen oxide cells each, other k-points, a higher cutoff or HSE06 moved the value at 300 K by under 2%. Twice the atoms moved Al₂O₃'s by 2%, and SiO₂'s by −1 ± 8%. VASP's force constants, with our own sum, agreed within 3% in two cells.", "cautions": ["Some of these results are doubtful; see the notes after them."], "at_300_k_w_per_m_k": 1.25, "its_standard_error_over_the_cells": 0.009, "by_cell_at_300_k_w_per_m_k": {"1": 1.25, "2": 1.27, "3": 1.25, "4": 1.21, "5": 1.23, "6": 1.27}, "thermal_diffusivity_at_300_k_mm2_per_s": 0.619, "by_temperature_w_per_m_k": {"100 K": 0.467, "150 K": 0.745, "200 K": 0.96, "250 K": 1.12, "300 K": 1.25, "400 K": 1.41, "500 K": 1.52, "600 K": 1.58}, "notes_on_the_results": {"cautions": ["In every cell, halving or doubling the Gaussian changes the value at 100 K by 10 to 15%."]}}, "minimum_thermal_conductivity": {"method": "Cahill and Pohl's formula, for comparison, with the speeds of sound from Voigt's averages of VASP's r²SCAN+rVV10 elastic constants. For those a learned potential proposed how the ions follow a strain.", "known_error": "For about 75 oxides and nitrides, the value at 300 K was a median 1.0 times the measured one, and 0.7 to 1.6 for eight in ten. Such cells' Young's moduli average about a fifth under the measured ones, so the speeds are probably a tenth low.", "longitudinal_and_transverse_speeds_km_per_s": [9.13, 5.32], "at_300_k_w_per_m_k": 1.5, "at_high_temperature_w_per_m_k": 2.2}, "thermodynamics": {"method": "Our harmonic sums over the same r²SCAN+rVV10 modes of our DFT code, at constant volume.", "known_error": "They weren't checked against measurements. They leave out anharmonicity, expansion, the glass transition and the configurational entropy.", "heat_capacity_j_per_g_k": {"100 K": 0.181, "150 K": 0.333, "200 K": 0.475, "250 K": 0.6, "300 K": 0.706, "400 K": 0.869, "500 K": 0.979, "600 K": 1.05}, "vibrational_entropy_at_300_k_j_per_k_and_mole_of_atoms": 10.6, "zero_point_energy_mev_per_atom": 112.0}, "vibrations": {"method": "Our sums over the same harmonic r²SCAN+rVV10 modes and Allen–Feldman diffusivities of our DFT code, with the cells pooled. A participation ratio is 1 where all atoms share a mode's energy equally.", "known_error": "They weren't checked against measurements. In four cells of various glasses, VASP's wavenumbers agreed within about 5 cm⁻¹ (root mean square). So small a cell describes the lowest band poorly, and overstates a localised mode's participation ratio.", "columns": ["per cent of the modes", "their mean diffusivity in mm²/s", "per cent of the conductivity at 300 K", "their mean participation ratio at Γ", "per cent of the infrared intensity at Γ, by the Born charges of every cell"], "by_wavenumber_per_cm": {"0 to 100": [1.4, 1.896, 7.6, 0.22, 0.1], "100 to 200": [7.9, 0.942, 20.9, 0.45, 0.4], "200 to 300": [11.5, 0.756, 22.7, 0.47, 1.1], "300 to 400": [12.8, 0.655, 19.5, 0.48, 2.9], "400 to 500": [11.6, 0.533, 12.6, 0.46, 5.9], "500 to 600": [8.0, 0.458, 6.2, 0.43, 4.6], "600 to 700": [8.2, 0.372, 4.3, 0.35, 5.7], "700 to 800": [8.2, 0.248, 2.3, 0.32, 12.1], "800 to 900": [8.5, 0.209, 1.5, 0.24, 21.7], "900 to 1000": [8.2, 0.233, 1.3, 0.23, 20.5], "1000 to 1100": [6.7, 0.255, 0.8, 0.21, 11.1], "1100 to 1200": [3.5, 0.215, 0.3, 0.12, 5.3], "1200 to 1300": [1.9, 0.099, 0.1, 0.05, 3.0], "1300 to 1400": [1.0, 0.106, 0.0, 0.04, 3.8], "1400 to 1500": [0.3, 0.049, 0.0, 0.03, 0.7], "1500 to 1600": [0.1, 0.078, 0.0, 0.02, 0.6], "1900 to 2000": [0.1, 0.039, 0.0, 0.02, 0.3]}}, "dielectric_response": {"method": "Perturbation theory in r²SCAN+rVV10 by our DFT code, on a shifted 2×2×2 mesh, with the ions' part from the harmonic modes at Γ. One soft mode can dominate that part in a cell, so these are medians over every cell.", "known_error": "These weren't themselves checked against measurements. In 356 oxide cells both constants were a median 2% above those of a method in VASP, whose static constant erred by about 25% against measured oxides. That one was 1.6 to 1.8 times too high for five of nine films with much La or Zr, and only 0.4 to 0.6 of the four highest measured constants, those of Nb₂O₅, SrTa₂O₆, LaLuO₃ and a bismuth borate.", "electronic_dielectric_constant": 3.49, "static_dielectric_constant": 7.09, "mean_born_charges_e": {"B": 2.1, "N": -2.29, "O": -1.91, "Si": 3.27}}, "notes_on_the_results": {"caution": ["In these cells, as last relaxed in r²SCAN+rVV10 by our DFT code, boron has only two neighbours within 2 Å at 2 of 24 sites. The learned potential's fast quench often leaves such atoms, which a real glass needn't have. In r²SCAN+rVV10, cells with them typically have a harmonic mode at 1,800 to 2,100 cm⁻¹, which cells without them lack."]}, "run_times": ["r²SCAN+rVV10 relaxation, perturbation theory with a field and Allen–Feldman sums in our DFT code, 6 runs (98 to 101 atoms): 296 to 502 s each on 16 vCPUs (AMD EPYC)."]}